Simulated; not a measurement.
{"formula": "AgZnF6", "space_group": "R-3", "property": "altermagnetism and spin splitting", "method": {"name": "r²SCAN", "program": "dft", "known_error": "Its classing of a given order agreed with a second analysis for all 137 antiferromagnets in our tests, so it is as sure as the calculated order and structure."}, "notes": ["These values belong to the calculated collinear order, which may well not be the real one, and another order would have others.", "The remaining notes are on the crystal's structure and ground state.", "r²SCAN can choose the wrong magnetic order, or give one to a crystal that really has none."], "caution": "The crystal's structure or ground state is in some doubt; see the notes after the results.", "structure": {"cell": {"a": 5.055, "c": 13.852}, "sites": [["Ag", "3a", 0, 0, 0], ["Zn", "3b", 0, 0, 0.5], ["F", "18f", 0, 0.3606, 0.2494]], "relaxed_in": "r²SCAN", "starting_structure": "a calculated one from the Alexandria database"}, "values": {"is_altermagnet": false, "largest_spin_moment_within_a_sphere_μB": 0.4}, "ground_state": {"method": "r²SCAN", "program": "dft", "energy_above_hull_meV_per_atom": 2, "magnetic_order": "antiferromagnetic"}, "notes_on_the_results": {"notes": ["In the calculated order, spins are opposed in 2/3 of the Ag–Ag pairs at 5.06 Å and in 2/3 at 5.46 Å. The real crystal's pattern can be another.", "It isn't an altermagnet, since a translation takes one spin's atoms to the other's, which makes the two spins' bands the same at every k-point. None of the orders that were searched is one.", "The remaining notes are on the crystal's structure and ground state.", "In its magnetic order, a distortion strains the crystal by up to 2.1% and shifts atoms by up to 0.07 Å, which is averaged out in the structure that is given.", "Without a U, the gap in r²SCAN of a compound with moments on an open d shell can be several times too narrow."]}}